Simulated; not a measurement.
{"formula": "BaMgSn", "space_group": "Pnma", "property": "infrared spectrum", "method": {"name": "r²SCAN, from the harmonic vibrations at Γ and the Born charges", "program": "dft", "known_error": "In our tests of r²SCAN on 200 measured infrared and Raman lines of 41 crystals, half of the frequencies were within 1.6% and nine in ten within 7%, soft ones worst, but no intensity was compared with a measurement."}, "notes": ["By symmetry, the optical modes are 6Ag + 3B1g + 6B2g + 3B3g, seen in Raman spectra alone; 5B1u + 2B2u + 5B3u, seen in infrared spectra alone; and 3Au, seen in neither.", "The lines are at their harmonic, transverse frequencies. Stability away from Γ wasn't calculated. Intensities are areas, averaged over directions and for a mole of the formula as it's written. A relative one has the largest as 100, and is null where symmetry forbids the line. Brackets give the direction of the field that is absorbed. Only the main shares of the kinetic energy are given.", "The remaining notes are on the crystal's structure and ground state.", "The ground state's two gaps alone don't show whether spin–orbit coupling has inverted the bands.", "With spin–orbit coupling a gap in r²SCAN is usually too narrow, unless the bands are inverted, so it needn't be nearer the real one than the gap without."], "caution": "Some of these results are doubtful; see the notes after them.", "structure": {"cell": {"a": 8.607, "b": 5.102, "c": 8.881}, "sites": [["Ba", "4c", 0.0056, 0.25, 0.1912], ["Mg", "4c", 0.1513, 0.25, 0.5733], ["Sn", "4c", 0.2937, 0.25, 0.898]], "relaxed_in": "r²SCAN", "starting_structure": "a calculated one from the Open Quantum Materials Database"}, "values": {"infrared_active_lines": 12, "strongest_line_cm-1": null}, "ground_state": {"method": "r²SCAN", "program": "dft", "energy_above_hull_meV_per_atom": 27, "magnetic_order": "none"}, "notes_on_the_results": {"notes": ["In r²SCAN the least direct gap is only 0.26 eV, under our limit of 0.3 eV, below which the response to a field may not be converged. So the spectrum's numbers are only as calculated, and none but the number of lines counts as a value.", "The Born charges, as means over directions and each element's atoms, are 2.50 for Ba, 1.49 for Mg and −3.99 for Sn. A line's dipole needn't follow from the mean Born charges, since their principal values run from 0.89 to 1.89 for Mg.", "Spin–orbit coupling more than halves the gap in r²SCAN, so these values, which leave it out, may be far off.", "The remaining notes are on the crystal's structure and ground state.", "The crystal lies 27 meV per atom above another structure of this formula, in space group P4/nmm.", "In r²SCAN, a gap as narrow as this crystal's is often half the real one, or less."]}, "run_times": {"this_property": ["r²SCAN DFPT Γ-point phonons, permittivity and Born charges with their ground state (12 atoms, 90 k-points, 1,064-point k-mesh for the density and further k-points of its own for the field's response): 4.9 min on 16 vCPUs (Intel Xeon)."]}}